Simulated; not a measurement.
{"formula": "C22H16Cl2CuN8O8", "space_group": "P-1", "property": "band gap", "method": {"name": "HSE06, without phonons or spin–orbit coupling", "program": "dft", "known_error": "In our tests on nine magnetic oxides of copper, HSE06's gap was always wider than the measured one, by 1.4 eV on average."}, "notes": ["The least direct gap is taken within one spin.", "Excitations within a partly filled d shell can absorb light far below this gap.", "Coordinates of k are in the reciprocal axes of the conventional cell.", "The remaining notes are on the crystal's structure and ground state.", "r²SCAN+rVV10 can choose the wrong magnetic order, or give one to a crystal that really has none."], "caution": "The crystal's structure or ground state is in some doubt; see the notes after the results.", "structure": {"cell": {"a": 7.329, "b": 8.921, "c": 9.683, "alpha": 93.07, "beta": 108.46, "gamma": 103.46}, "sites": [["Cu", "1a", 0, 0, 0], ["C", "2i", 0.049, 0.8092, 0.2329], ["C", "2i", 0.1354, 0.7431, 0.3551], ["C", "2i", 0.1615, 0.219, 0.8459], ["C", "2i", 0.2877, 0.5202, 0.1269], ["C", "2i", 0.3174, 0.6252, 0.0334], ["C", "2i", 0.3584, 0.4208, 0.7373], ["C", "2i", 0.3416, 0.7829, 0.4166], ["C", "2i", 0.3585, 0.9488, 0.2332], ["C", "2i", 0.4551, 0.8859, 0.3548], ["C", "2i", 0.4513, 0.4975, 0.2417], ["C", "2i", 0.4866, 0.2905, 0.9453], ["O", "2i", 0.0061, 0.2124, 0.1686], ["O", "2i", 0.032, 0.633, 0.642], ["O", "2i", 0.145, 0.9085, 0.6683], ["O", "2i", 0.2013, 0.2157, 0.4169], ["N", "2i", 0.1603, 0.9116, 0.1731], ["N", "2i", 0.221, 0.1437, 0.9594], ["N", "2i", 0.3276, 0.3149, 0.8313], ["N", "2i", 0.4191, 0.1852, 0.0218], ["H", "2i", 0.0471, 0.6632, 0.4036], ["H", "2i", 0.1396, 0.4517, 0.1149], ["H", "2i", 0.1987, 0.6486, 0.9444], ["H", "2i", 0.2301, 0.4351, 0.6518], ["H", "2i", 0.3839, 0.0805, 0.6001], ["H", "2i", 0.4129, 0.7344, 0.5132], ["H", "2i", 0.4413, 0.0313, 0.1822], ["H", "2i", 0.4249, 0.4131, 0.3142], ["Cl", "2i", 0.007, 0.2206, 0.3204]], "relaxed_in": "r²SCAN+rVV10", "starting_structure": "a measured one from the Crystallography Open Database"}, "values": {"band_gap_eV": 3.2, "gap_type": "between opposite spins", "valence_top_at": "zone-boundary point k = (0.5, 0, 0)", "conduction_bottom_at": "zone-boundary point k = (0, 0.5, 0)", "least_direct_gap_eV": 3.31, "least_direct_gap_at": "zone-boundary point k = (0.5, 0, 0)", "sizes_of_the_largest_moments_within_atomic_spheres_μB": {"Cu": 0.73}}, "ground_state": {"method": "r²SCAN+rVV10", "program": "dft", "energy_above_hull_meV_per_atom": 538, "band_gap_eV": 1.85, "magnetic_order": "ferromagnetic", "kind_of_order_is_decided_in_this_method": false}, "notes_on_the_results": {"notes": ["The valence top is in the minority spin, and the conduction bottom in the other.", "The remaining notes are on the crystal's structure and ground state.", "The magnetic order is undecided, since the lowest states are too close to rank with confidence. The spins lie 7.3 Å or more apart and hardly couple, so they would be paramagnetic at all but the lowest temperatures."]}, "run_times": {"this_property": ["HSE06 single point with band energies (57 atoms, 12 k-points, bands at 6 k-points, spin-polarised): 2.1 min on 16 vCPUs (Intel Xeon)."]}}